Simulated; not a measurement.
{"formula": "Hf3GeO8", "space_group": "I-42m", "property": "pair of antisites", "of": {"defect": "Ge and Hf on each other's sites", "charge": 0}, "method": {"name": "r²SCAN supercell, relaxed in a fixed cell", "program": "dft", "known_error": "It wasn't checked against measurement; in seven tests a larger cell changed it by up to 0.34 eV, and may change it by more where the two atoms aren't neighbours or leave their sites."}, "notes": ["Two nearby atoms of unlike elements, from among Ge and Hf, were exchanged in a supercell of 96 atoms that repeats every 10.0 Å, and all atoms were relaxed in the fixed cell.", "Only the neutral defect was calculated, though in a crystal with a gap a charged one may cost less.", "An element's sites are numbered in the order in which the structure lists them.", "The values leave out spin–orbit coupling.", "The remaining notes are on the crystal's structure and ground state.", "The gap in r²SCAN is typically 20 to 30% too narrow, by our tests."], "structure": {"cell": {"a": 4.984, "c": 10.442}, "sites": [["Hf", "2a", 0, 0, 0], ["Hf", "4d", 0, 0.5, 0.25], ["Ge", "2b", 0, 0, 0.5], ["O", "8i", 0.1966, 0.1966, 0.1599], ["O", "8i", 0.2148, 0.2148, 0.4113]], "relaxed_in": "r²SCAN", "starting_structure": "a calculated one from the Materials Project"}, "values": {"energy_to_exchange_two_nearby_atoms_eV": 1.47}, "ground_state": {"method": "r²SCAN", "program": "dft", "energy_above_hull_meV_per_atom": 12, "magnetic_order": "none"}, "notes_on_the_results": {"notes": ["The cheapest pair is Ge–Hf2 (3.61 Å), whose exchange takes 1.47 eV.", "The mean distance to the atoms that were nearest to each site goes from 1.77 to 1.97 Å with Hf on Ge's site (4 O) and from 2.03 to 1.80 Å with Ge on Hf2's site (4 O). The distances that shorten by 0.4 Å or more, to under 3.6 Å, are 2 O–O from 3.60 to 3.15 Å.", "The crystal's gap in r²SCAN is 5.22 eV, and the swap leaves no level deep in it, and no free electrons or holes. Its empty levels lie down to about 0.3 eV under the conduction band.", "A learned potential (PET-OMat) gave DFT its first guess, and found no other low minimum by pushing the atoms around this pair, leaving aside any in which it goes back. A further pair was relaxed only with that potential, which puts Ge–Hf1 (3.52 Å) higher, though it can misrank them."]}, "run_times": {"this_property": ["The learned potential PET-OMat, relaxations of a supercell with an antisite pair (96 atoms, 2 defect positions): 48 s on 16 vCPUs (Intel Xeon).", "r²SCAN relaxation in a fixed cell, 2 runs (96 atoms, 9 k-points, 5 steps): 75 s each on 16 vCPUs (AMD EPYC).", "r²SCAN single point, 3 runs (96 atoms): from 92 s (16 k-points) to 2.4 min (9 k-points, spin-polarised) on 16 vCPUs (AMD EPYC), summing to 5.7 min.", "r²SCAN single point, 2 runs (12 atoms): 5 s (72 k-points) and 18 s (128 k-points) on 4 vCPUs (AMD EPYC).", "Together these used 2.4 vCPU-hours.", "Its runs, timed or not, include those on the perfect crystal."]}}